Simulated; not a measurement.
{"property": "migration barrier of a dopant or an impurity", "host": "AlN", "host_structure": "wurtzite", "guest": "Ga", "defect": "interstitial Ga", "charge": 1, "unpaired_electrons": 0, "choice_of_charge": "A rough first look in r²SCAN tried the charges +3 and +1. This one was taken as the lowest of those over part of the gap. It needn't be the stable one at a given Fermi level.", "definition": "The highest point of the lowest path that was found on which the guest can travel without end in at least one direction, counted from the defect's lowest form (a form is a relaxed local minimum), at a fixed charge and spin. As for diffusion in equilibrium, the path needn't pass through that form, though a guest that starts there has to get out of it first. The guest may take a host atom's site while that atom stays beside it (within 3.3 Å for the lowest form, unless the path has a lower one, and about 4.7 Å on the way, or 0.3 Å more in the larger cell). It leaves out the energy to form the defect, and any trapping at others.", "method": "Plane-wave PAW DFT in our DFT code, on the host's r²SCAN lattice, with the supercell fixed and all atoms free. Forms were relaxed from many starts and joined by climbing-image elastic bands, in r²SCAN at 420 eV, in 96 sites with one mean-value k-point. The search then went on from its low forms and hops in 300 sites with the Γ point. In all it took 72 relaxations and 48 bands in r²SCAN. r²SCAN's barrier is from single points on the deciding structures, at 520 eV with one mean-value k-point. HSE06's adds to each of those the change from r²SCAN to HSE06 in the 96-site cell, where both relaxed the forms and the bands. HSE06 had no search of its own. The barrier has no spin polarisation. Single points at 420 eV, with the searches' k-points, then tested the lowest form and the highest saddle against r²SCAN's triplet and, if that lay under 2.5 eV above, against a start with opposite spins. Warnings about magnetism can come from those. A charged cell has a uniform background, and no correction, which would nearly cancel in a barrier. There is no zero-point, thermal, spin–orbit or added dispersion term.", "known_errors": "Against measured barriers of interstitials, r²SCAN missed 13 in covalent semiconductors, mostly silicon, by 0.11 eV on average (at worst 0.75 too low); 5 of H, Li and He in TiO₂, SnO₂ and In₂O₃ by 0.42 eV on average (at worst 1.15 too low); and 10 loosely measured ones, most in nitrides, by 0.43 eV on average (at worst 1.15 too low). HSE06 did about as well. None was of a halogen or in HfO₂, ZrO₂ or Al₂O₃, and a measured barrier can include trapping or be along a harder direction. The search can miss a lower form or path. A second one, with other random starts and twice the effort, moved 3 of 97 barriers by over 0.1 eV. VASP, on the same structures, came within 0.02 eV of 18 r²SCAN barriers of closed-shell defects in hosts with a gap, on average, and 0.11 at worst.", "migration_barrier_eV": {"r2SCAN": 0.33, "HSE06": 0.33}, "r2SCAN_barrier_is_for_travel": "within the (0 0 1) plane", "directions": {"about": "These are r²SCAN's as relaxed, and those by extent count from form A. Directions and planes are in the conventional cell, and stand for their equivalents, which together may span more dimensions than one path does. All but the lowest had a lighter search, and so are upper bounds.", "r2SCAN_barriers_by_extent_of_travel_eV": {"within the (0 0 1) plane": 0.33, "in all three dimensions": 1.92}}, "path": {"about": "Structures and energies here are r²SCAN's as relaxed, before the final single points, and energies count from form A. A letter stands for all of a form's copies by symmetry, and a hop may be taken either way. Up to five of the lowest forms are listed, with those on the path. Other atoms than those named may lie well off their sites.", "forms": {"A": {"r2SCAN_energy_eV": 0.0, "is": "Ga between the sites. Nearest to the guest are 1 N at 1.87 Å, 2 N at 2.17 Å and 1 Al at 2.30 Å."}, "B": {"r2SCAN_energy_eV": 0.28, "is": "Ga 0.8 Å from a site of N, with a displaced N atom 1.8 Å from it. Nearest to the guest are 1 N at 1.76 Å and 1 Al at 2.16 Å."}, "C": {"r2SCAN_energy_eV": 1.16, "is": "Ga 0.9 Å from a site of N, with a displaced N atom 1.8 Å from it. Nearest to the guest are 1 N at 1.77 Å and 1 Al at 2.12 Å."}}, "hops": [{"hop": 1, "between": ["A", "A"], "largest_moves": "Ga by 0.9 Å", "r2SCAN_energies_along_it_eV": [0.0, 0.19, 0.33, 0.19, 0.0], "is_the_highest": true}, {"hop": 2, "between": ["A", "A"], "largest_moves": "Ga by 2.2 Å", "r2SCAN_energies_along_it_eV": [0.0, 0.21, 0.3, 0.31, 0.17, 0.0]}], "a_sequence_of_hops_that_repeats": [1, 2], "at_the_highest_saddle": "Nearest to the guest are 3 N at 1.94 to 2.12 Å and 3 Al at 2.37 to 2.38 Å."}, "r2SCAN_as_relaxed_by_sites_in_the_supercell_eV": {"96": 0.33, "300": 0.33, "96, for the larger cell's form and saddle": 0.32}, "structures": {"about": "The cells are the host's r²SCAN ones. The atoms are those within 4.5 Å of the guest, in Å from it, as r²SCAN relaxed them. The saddle needn't lie beside the lowest form.", "space_group": "P6_3mc (186)", "conventional_cell_ang": [[3.107, 0.0, 0.0], [-1.553, 2.69, 0.0], [0.0, 0.0, 4.978]], "supercell_ang": [[0.0, 0.0, 14.935], [15.533, 0.0, 0.0], [-7.767, 13.452, 0.0]], "lowest_form": ["Ga 0.00 0.00 0.00", "N 1.05 -0.61 1.42", "N -1.93 -0.65 0.75", "N -0.40 1.99 0.75", "Al 1.01 -0.58 -1.98", "Al -0.51 -1.71 1.61", "Al 1.22 1.30 1.61", "Al -2.01 -0.66 -1.30", "Al -0.44 2.07 -1.30", "N -0.57 -1.67 -2.02", "N 1.16 1.33 -2.02", "Al -2.04 1.18 1.38", "N -2.03 1.17 -1.83", "Al 2.67 -1.54 1.42", "N -0.46 -3.33 0.73", "N 2.66 2.06 0.73", "N 2.63 -1.52 -1.84", "Al -0.47 -3.34 -1.21", "Al 2.66 2.08 -1.21", "N -0.53 -1.60 3.43", "N 1.12 1.26 3.43", "Al 1.10 -0.64 3.76", "N -2.00 1.16 3.26", "Al -3.57 -1.54 1.31", "Al -0.45 3.86 1.31", "N -3.55 2.05 0.72", "Al -0.56 -1.62 -3.86", "Al 1.12 1.30 -3.86", "N 2.63 -3.30 0.73", "N 4.17 -0.63 0.73", "Al -3.56 2.06 -1.19", "N -3.59 -1.53 -1.78", "N -0.46 3.87 -1.78", "N 1.08 -0.62 -4.17", "Al 2.62 -3.30 -1.18", "Al 4.16 -0.62 -1.18", "Al -2.03 1.17 -3.73", "Al -2.05 -0.63 3.89", "Al -0.48 2.09 3.89"], "highest_saddle": ["Ga 0.00 0.00 0.00", "N -1.31 0.96 1.07", "N 0.18 -1.61 1.07", "N 1.72 0.99 0.75", "Al 0.21 -1.60 -1.73", "Al -1.28 0.98 -1.74", "Al -1.51 -0.87 1.62", "Al 1.76 1.02 -1.33", "Al 0.22 2.03 1.48", "Al 1.86 -0.82 1.48", "N -1.49 -0.86 -2.07", "N 0.27 2.02 -1.96", "N 1.88 -0.78 -1.96", "N -2.91 -1.68 0.72", "Al -2.92 -1.69 -1.22", "Al -2.90 1.91 1.34", "Al 0.21 -3.46 1.34", "N 0.21 3.71 0.71", "N 3.32 -1.67 0.71", "N -1.39 -0.80 3.43", "N 0.24 1.94 3.33", "N 1.80 -0.76 3.33", "N 0.22 -3.45 -1.82", "N -2.88 1.91 -1.82", "Al 0.22 3.73 -1.22", "Al 3.34 -1.67 -1.22", "Al 3.32 1.92 1.30", "Al 0.22 -1.69 3.84", "Al -1.36 1.04 3.84", "Al -1.42 -0.82 -3.91", "N 3.33 1.92 -1.79", "Al 0.27 1.98 -3.83", "Al 1.85 -0.76 -3.83", "Al 1.79 1.04 3.87"]}, "warnings_in_any_run_including_those_set_aside": {"cutoff_below_recommended": "The cutoff of 420 eV is below the recommended 500 eV.", "neb_end_point": "The last end point is at least 0.145 eV higher than another geometry on the same side of the energy maximum, so the barrier from this end point is underestimated.", "lost_moment": "An atom or the cell lost its initial magnetic moment."}, "run_times": ["a first look at one charge, with several r²SCAN relaxations side by side, in our DFT code (97 atoms): 127 s on 16 vCPUs (AMD EPYC).", "a stretch of the search, which is many r²SCAN relaxations and elastic bands, in our DFT code, 2 runs (97 to 301 atoms): 1,373 to 3,150 s each on 16 vCPUs (AMD EPYC).", "r²SCAN single point, in our DFT code, 2 runs (97 atoms): 15 to 16 s each on 16 vCPUs (AMD EPYC).", "r²SCAN single point, at the higher cutoff and on the finer mesh, in our DFT code, 3 runs (301 atoms): 50 to 55 s each on 16 vCPUs (AMD EPYC).", "relaxations in r²SCAN and then in HSE06, in our DFT code (97 atoms): 63 s on 16 vCPUs (AMD EPYC).", "elastic bands in r²SCAN and then in HSE06, with their ends' relaxations, in our DFT code, 2 runs (97 atoms): 278 s each on 16 vCPUs (AMD EPYC).", "HSE06 single point, in our DFT code (97 atoms): 43 s on 16 vCPUs (AMD EPYC).", "r²SCAN single points that test a closed shell against spin-polarised states, in our DFT code (301 atoms): 194 s on 16 vCPUs (AMD EPYC).", "r²SCAN and HSE06 single points that test a closed shell against spin-polarised states, in our DFT code, 2 runs (97 atoms): 232 to 246 s each on 16 vCPUs (AMD EPYC)."]}